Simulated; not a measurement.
{"formula": "BeCdGe2As4", "space_group": "I-4", "property": "spin–orbit splittings at the band edges", "method": {"name": "r²SCAN with spin–orbit coupling", "program": "dft", "known_error": "In our tests on 11 semiconductors with no atom heavier than tellurium, r²SCAN's split-off energies were typically 5% under the measured ones (in Carrier and Wei, arXiv:cond-mat/0403409), while its gaps are usually too narrow, and its spin splittings have had only one test against measurement (Sakano et al., arXiv:1205.3005)."}, "notes": ["The bands, and so the gap, were made self-consistent with spin–orbit coupling, with no atom moved.", "Coordinates of k are in the reciprocal axes of the conventional cell."], "caution": "Some of these results are doubtful; see the notes after them.", "structure": {"cell": {"a": 5.66, "c": 11.203}, "sites": [["Be", "2a", 0, 0, 0], ["Cd", "2c", 0, 0.5, 0.25], ["Ge", "2b", 0, 0, 0.5], ["Ge", "2d", 0, 0.5, 0.75], ["As", "8g", 0.2254, 0.2497, 0.8849]], "relaxed_in": "r²SCAN", "starting_structure": "a calculated one from the Open Quantum Materials Database"}, "values": {"r²SCAN_gap_without_the_coupling_eV": 0.64, "r²SCAN_gap_with_the_coupling_eV": 0.54, "valence_top_at": "Γ", "conduction_bottom_at": "zone-boundary point k = (0.5, 0.5, 0)", "valence_split_off_energy_eV": 0.31, "valence_spin_splitting_meV": 0, "valence_spin_splitting_coefficient_α_eV_Å": 0.07, "conduction_spin_splitting_meV": 0, "conduction_spin_splitting_coefficient_α_eV_Å": 0.12}, "ground_state": {"method": "r²SCAN", "program": "dft", "energy_above_hull_meV_per_atom": 39, "magnetic_order": "none"}, "notes_on_the_results": {"notes": ["r²SCAN's gap with the coupling, 0.54 eV, is well under HSE06's with spin–orbit coupling, 0.90, which can make the spin splittings many times too large.", "Without the coupling, the valence edge at Γ has three levels within 194 meV. With it, the second pair of levels there lies 102 meV lower than the first, and the third 407 meV lower. That fits one threefold level which the crystal field has split, with a split-off energy of 312 meV, though the levels' orbitals weren't examined.", "Without the coupling, the conduction edge isn't a threefold level that lies clear of the other bands, so it gets no split-off energy.", "Spins at the valence edge: the band's two branches lie within 1 meV of each other. Near Γ they part by 2αk, with a linear coefficient α of 0.07 eV Å across [0 0 1] and next to nothing along it. The two branches carry next to no spin.", "Spins at the conduction edge: the band's two branches lie within 1 meV of each other. Near the zone-boundary point k = (0.5, 0.5, 0) they part by 2αk, with a linear coefficient α of 0.12 eV Å along [0 0 1], 0.07 roughly along [3 −2 0], and next to nothing at right angles to both. The spins point towards the point or away from it, in a radial pattern, one way where k lies roughly along [3 −1 0] and the other way where it lies across that. Their component along any one axis makes up at most 74% of their squared length, with each direction of k weighted by its splitting squared. By the same measure, Rashba's pattern makes up 5%.", "The remaining notes are on the crystal's structure and ground state.", "At its size, the gap in r²SCAN is typically 20 to 40% too narrow, by our tests, and can be under half the real one."]}, "run_times": {"this_property": ["r²SCAN+SOC single point with band energies (8 atoms, 75 k-points, with a search for the band edges over many further k-points): 27 s on 16 vCPUs (AMD EPYC)."]}}